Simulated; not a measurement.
{"formula": "K2CdP2O7", "space_group": "C2/c", "property": "refractive index and optical absorption", "method": {"name": "r²SCAN by independent particles, moved to HSE06's gap, without excitons, local fields, phonons or spin–orbit coupling", "program": "dft", "known_error": "In our tests on 54 crystals with direct gaps over 1.2 eV, it missed the refractive index measured below the gap by 3% on average, while Abbe numbers were about a quarter too high, and absorption near the edge was often only half the measured."}, "notes": ["The remaining notes are on the crystal's structure and ground state.", "The gap in r²SCAN is typically 20 to 30% too narrow, by our tests."], "structure": {"cell": {"a": 9.766, "b": 5.56, "c": 12.806, "beta": 106.88}, "sites": [["K", "8f", 0.1497, 0.2073, 0.668], ["Cd", "4c", 0.25, 0.25, 0], ["P", "8f", 0.027, 0.2828, 0.3699], ["O", "4e", 0, 0.1554, 0.25], ["O", "8f", 0.1048, 0.4818, 0.8654], ["O", "8f", 0.1123, 0.0957, 0.4467], ["O", "8f", 0.1241, 0.3219, 0.1215]], "relaxed_in": "r²SCAN", "starting_structure": "a measured one from the Crystallography Open Database"}, "values": {"refractive_index_at_long_wavelengths": 1.62, "electronic_permittivity": 2.61, "refractive_index_at_589_nm": 1.63, "refractive_index_at_589_nm_by_polarisation": {"at 7° from c": 1.62, "nearly perpendicular to the bc plane": 1.63, "along b": 1.64}, "birefringence_at_long_wavelengths": 0.018, "birefringence_at_589_nm": 0.019, "abbe_number": 74, "onset_of_direct_absorption_at_1_per_μm_eV": 7.02, "onset_above_band_gap_eV": 1.11, "onset_of_direct_absorption_at_10_per_μm_eV": 7.59, "direct_absorption_at_589_nm_per_μm": 0, "efficiency_of_an_ideal_solar_cell_0.5_μm_thick_by_direct_absorption_percent": 0.0}, "ground_state": {"method": "r²SCAN", "program": "dft", "energy_above_hull_meV_per_atom": 0, "magnetic_order": "none"}, "notes_on_the_results": {"notes": ["Every transition is moved up by 1.16 eV, which makes the least direct gap 5.91 eV, as in HSE06. That is also its band gap.", "The transition across r²SCAN's least direct gap, at Γ, is forbidden or nearly so: its Kane energy 2|p|²/m is under 0.01 eV. The first transition at that point whose mean Kane energy is 1 eV or more lies 1.44 eV higher.", "Direct absorption that is under 1 per μm, but can still matter in a thick piece, begins at the least direct gap of 5.91 eV.", "Some polarisation reaches 1 per μm at 6.80 eV, and at 7.22 eV all of them do, a spread of 0.42 eV. The first polarisation lies at 6° from a and the last perpendicular to the ab plane, 84° apart.", "Up to 13 eV, the mean ε₂, smoothed, has peaks of 1.2 at 8.1 eV and 2.8 at 11.4 eV.", "The onsets share the error of HSE06's gap. In our tests on crystals other than halides to which it gave 4 to 6 eV, HSE06 missed 14 measured band gaps by 0.4 eV on average, nearly always too narrow, and 28 edges of absorption by as much, either way."]}, "run_times": {"this_property": ["HSE06 single point with band energies (24 atoms, 15 k-points, bands at 5 k-points): 23 s on 16 vCPUs (AMD EPYC).", "r²SCAN single point with independent-particle optics, 2 runs (24 atoms, 50 k-points): 29 s (1 k-point for the optics, 46 empty bands) and 9.8 min (72 empty bands) on 4 vCPUs (AMD EPYC).", "Together these used 47 vCPU-minutes."]}}